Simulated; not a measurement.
{"formula": "Ho2Ni2In", "space_group": "Cmmm", "property": "surface energy and work function", "of": {"face": "(0 0 1)", "terminations": ["2 Ho, with Ni2In at 1.81 Å beneath it as cut", "Ni2In, with 2 Ho at 1.81 Å beneath it as cut"]}, "method": {"name": "r²SCAN on a slab", "program": "our DFT code", "known_error": "In our r²SCAN tests, work functions were 0.2 eV too low on average and up to 0.7 (37 faces of 16 crystals), and five elements' mean surface energies within 21% of measurement; compounds' are untested."}, "notes": ["The slab has no spin, so any moment that Ni would take up at the face is left out.", "The surface stress is rough: in our test on one face of a metal, it went from 0.8 to 1.9 N/m with the mesh and the thickness.", "The cut breaks 21.9 Ho–Ni (2.78 to 2.92 Å), 14.6 Ho–In (3.29 Å), 7.3 Ho–Ho (3.62 Å) and 3.7 In–In (3.62 Å) bonds per nm², for the two new faces together.", "The slab's two sides differ, so its energy and stress are their means, and any pair of numbers is in the order of the terminations.", "The slab is bare and stoichiometric. A learned potential (PET-OMat) chose its cut and starting positions, from which r²SCAN relaxed it, with its middle held. A reconstruction may have been missed, and no other thickness was tried.", "The remaining notes are on the crystal's structure and ground state.", "Ho is calculated as trivalent, with its 4f electrons held in the core, so their moment and levels are left out. Its PAW file is pslibrary's, regenerated with an added f projector that was set by agreement with VASP."], "caution": "The crystal's structure or ground state is in some doubt; see the notes after the results.", "values": {"mean_surface_energy_J_per_m2": 1.54, "work_function_eV": [3.19, 4.38], "mean_tensile_surface_stress_averaged_over_directions_N_per_m": 1.2, "outer_atoms_move_out_from_slab_middle_A": [{"Ho": -0.13}, {"Ni": -0.01, "In": -0.05}]}, "structure": {"cell": {"a": 3.867, "b": 14.139, "c": 3.619}, "sites": [["Ho", "4i", 0, 0.1387, 0], ["Ni", "4j", 0, 0.3005, 0.5], ["In", "2c", 0.5, 0, 0.5]], "relaxed_in": "r²SCAN", "starting_structure": "a calculated one from the Materials Project", "slab": {"atoms": 20, "thickness_A": 14.5, "surface_cell": {"a": 3.87, "b": 7.33, "gamma": 74.7}}}, "ground_state": {"method": "r²SCAN", "program": "our DFT code", "energy_above_hull_meV_per_atom": 0, "magnetic_order_without_4f_moments": "none"}, "notes_on_the_results": {"notes": ["Another cut of this face gives 1.58 J/m².", "The remaining notes are on the crystal's structure and ground state.", "Learned potentials relaxed some other structures of this formula and put them higher, and DFT didn't calculate them, so one may still be lower."]}, "run_times": {"this_property": ["The learned potential PET-OMat, first guess at the structure, which DFT may not use (5 atoms): 7 s on 4 vCPUs (AMD EPYC).", "The learned potential PET-OMat, screening and relaxations of candidate slabs, 3 runs (at most 112 atoms): from 30 s (1 face) to 2.1 min (12 faces) on 16 vCPUs (AMD EPYC), summing to 3.1 min.", "Our DFT code, r²SCAN relaxation in a fixed cell, 4 runs (cell with vacuum): from 18 s (10 atoms, 100 k-points, 5 steps) to 49 s (20 atoms, 50 k-points, 4 steps) on 16 vCPUs (AMD EPYC), summing to 2.5 min.", "Our DFT code, r²SCAN single point, 4 runs: from 39 s (5 atoms, 2,016 k-points) to 85 s (10 atoms, 210 k-points, cell with vacuum) on 4 vCPUs (AMD EPYC), summing to 3.9 min.", "Our DFT code, r²SCAN single point, 4 runs: from 32 s (10 atoms, 1,008 k-points) to 72 s (20 atoms, 112 k-points, cell with vacuum) on 16 vCPUs (AMD EPYC), summing to 3.8 min.", "Together these used 2.8 vCPU-hours.", "These runs were for 4 cuts of its faces together."]}}